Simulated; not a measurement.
{"formula": "NiRh3", "space_group": "Pmmm", "property": "magnetocrystalline anisotropy and orbital moments", "method": {"name": "r²SCAN with spin–orbit coupling, in the projected form, by second variation, summed by tetrahedra", "program": "dft", "known_error": "On 20 ferromagnetic metals in our tests, given their measured structures and orders, it had the measured easy direction for 16 and the anisotropy constant within a factor of two for 10, but another order can reverse its sign. r²SCAN has no unique form for spins that can tilt. On 60 random magnets with small cells, in the DFT code but with smearing, older PAW data and coarser k-meshes, the spin–orbit part in its multicollinear form, which we trust less, differed from the projected form's by a median of 21%, and had the other sign for 6. In the projected form, second variation came within 10% of self-consistent runs for 56 of the 58 of those that had both."}, "notes": ["The anisotropy is for 0 K, and includes the dipolar energy. We haven't tested the orbital moments against measurements.", "An element's sites are numbered as they come in the structure.", "The remaining notes are on the crystal's structure and ground state.", "r²SCAN can give a metal moments that are too large, or that the real one lacks, and can choose the wrong order."], "caution": "Some of these results are doubtful; see the notes after them.", "values": {"anisotropy_constant_MJ_per_m3": 0.043, "anisotropy_energy_meV_per_magnetic_atom": 0.014, "easy_axis": "a", "hard_axis": "c", "direction_is_clear_of_the_k_point_error": false, "spin_magnetisation_T": 0.38, "orbital_moments_μB": {"spins along a": {"Ni": 0.051, "Rh1": 0.011, "Rh2": 0.019}, "spins along b": {"Ni": 0.064, "Rh1": 0.003, "Rh2": 0.027}}}, "structure": {"cell": {"a": 2.666, "b": 3.715, "c": 5.28}, "sites": [["Ni", "1a", 0, 0, 0], ["Rh", "1c", 0, 0, 0.5], ["Rh", "2t", 0.5, 0.5, 0.2439]], "relaxed_in": "r²SCAN", "starting_structure": "a calculated one from the Alexandria database"}, "ground_state": {"method": "r²SCAN", "program": "dft", "energy_above_hull_meV_per_atom": 36, "magnetic_order": "ferromagnetic"}, "notes_on_the_results": {"notes": ["Spin–orbit coupling is added to the collinear state by second variation. In r²SCAN the spin moments within atomic spheres are Ni 0.89, Rh1 0.25, Rh2 0.33 μB. The magnetic atoms are taken to be those of Ni.", "The easiest direction comes out as a. Spins along b cost 0.0141 meV per magnetic atom more, and along c, the hardest, 0.0935. The barrier between the first two is K = 0.043 MJ/m³, to within about 0.070 from the k-points and how they are summed. K is too near its error, so which direction is easier isn't settled.", "In meV per magnetic atom, the energy along b less that along a is made of +0.049 from spin–orbit coupling in second variation with smearing, −0.036 from removing the smearing and +0.001 from the dipolar fields between the atoms (without a sample's shape). Half the change in each element's spin–orbit energy is Ni +0.032, Rh −0.006. That splits what two elements cause together equally between them, and would add up to the first part if second order were exact. Here the shares add up to +0.026, which is far from it, so they are at best a rough guide to which element causes the anisotropy.", "Orbital moments are means over a site's atoms, projected on orthogonalised (Löwdin) atomic orbitals, in second variation, and positive where parallel to the atom's spin.", "The anisotropy field 2|K|/M would be 0.287 T and the hardness 0.62, but no field, magnetic hardness or energy product is given as a value, since K's sign isn't settled.", "The dipolar part is summed over the spin density of the run without spin–orbit coupling. It leaves out each atom's field on itself, taking an atom to be all the points that lie nearest to it. With touching spheres as the atoms, it would be +0.0011 meV per magnetic atom, in place of +0.0012.", "In its projected form, r²SCAN sees the spin density only along the direction that is being tested, so a tilt of the spins away from that direction has no exchange field.", "The finest k-mesh has 24,192 points. The directions' energies are summed on it by tetrahedra, which have no smearing but converge more slowly with the k-mesh. The density, the spin and orbital moments and the elements' shares have a Gaussian smearing of 0.1 eV. The PAW data and the cutoff, of 528 eV, are the defaults of the DFT code.", "The remaining notes are on the crystal's structure and ground state.", "Another structure of this formula, one built by analogy with a form of NiIr₃, in space group I4/mmm, lies 19 meV per atom below the crystal."]}, "run_times": {"this_property": ["r²SCAN single point (4 atoms, 896 k-points, spin-polarised): 22 s on 4 vCPUs (Intel Xeon).", "NumPy and SciPy, dipolar sum over the spin density: 1 s on 4 vCPUs (Intel Xeon).", "r²SCAN single point with force-theorem magnetic anisotropy, continued from the converged state, 2 runs (4 atoms, 896 k-points, spin-polarised): 2.7 min (7,168-point k-mesh for the non-self-consistent bands) and 5.8 min (24,192-point k-mesh for the non-self-consistent bands) on 4 vCPUs (Intel Xeon).", "Together these used 35 vCPU-minutes."]}}